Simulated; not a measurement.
{"material": "amorphous SiO₂/largely crystalline HfO₂ with an oxide layer of V", "family": "dipole layers between amorphous silica and largely crystalline hafnia", "design": {"dopant": "V", "codopant": null, "share": 50}, "added_cations_1e14_per_cm2": {"V": 7.26}, "method": "Learned potentials made this structure. NEP89 quenched the two films, and PET-MAD relaxed them, and then, with every mass set to 25 u, melted the middle of the stack at 5000 K, held it at 3200 K for 4.5 ps, cooled it to 1400 K in 9 ps and then to 100 K, and relaxed it. r²SCAN at 500 eV (PAW, Γ point, dipole correction) then relaxed it for up to 12 steps, towards 0.12 eV/Å. Atoms tagged 0 stayed where the potentials put them, and those tagged 2 moved as one body. The undoped stacks' and crystalline oxides' values were calculated beforehand in the DFT code, with the same PAW files. A threshold shift is the vacuum step of a blank, which is the same stack with a layer of HfO₂, less this stack's.", "check_against_measurements": "This method missed its check: for six elements, differences between mean shifts were 0.32 V off, where 0.25 was allowed and predicting no change gives 0.44. That supports a large change's direction, and not its size. The other quantities are unchecked. No measured shift was compared for V.", "limits": "There is no silicon channel, gate metal or fixed charge, and the layer was put at the interface by hand. The potentials have no explicit long-range electrostatics. PET-MAD's energies favour large dipoles more than r²SCAN's do, so it probably exaggerates differences between layers. The slab's free faces can set its gap. The melt's height is fixed by an assumed volume for each oxide, which the added thickness mostly repeats.", "note": "This is one small glass. Its step scatters from glass to glass by 0.6 to 1.2 V, depending on the layer, so only the mean of many is a prediction. A state's shares are as the DFT code divides it among the atoms, and another division would give other shares.", "zero_of_the_shifts": "The blank only adds HfO₂ to HfO₂, which should shift nothing, yet its vacuum step lies 0.26 ± 0.05 V from that of the stack with no layer, for an unknown cause. So the zero of these shifts is unsure by about that much, and those from the blank were mostly more negative than the measured ones.", "threshold_shift_of_all_cells_V": {"mean": -0.254, "standard_error": 0.067, "cells": 125, "mean_from_the_stack_with_no_layer": 0.003}, "r2SCAN": {"vacuum_step_hafnia_less_silica_eV": -0.259, "slab_gap_eV": 1.414, "highest_filled_state_shares": {"Si": 0.0, "O": 0.96, "Hf": 0.04, "V": 0.0}, "lowest_empty_state_shares": {"Si": 0.01, "O": 0.26, "Hf": 0.02, "V": 0.71}, "threshold_shift_V": -1.607, "largest_force_left_eV_per_angstrom": 0.1, "dopants": {"V": {"effective_coordination_number": 3.76, "oxygen_bond_angstrom": 1.718, "share_of_its_oxygens_on_Si": 0.42, "share_of_its_oxygens_on_Hf": 0.42}}, "Si_O_Si_bridges": 39, "oxygens_on_one_Si": 18, "O_O_bonds": 0}, "structure_from_the_learned_potentials": {"cell_angstrom": [10.5, 10.5, 30.0], "elements": "Si O O O O Si O Si O O O O O O O O Si O O O O Si Si O Si Si Si Si O O O O O O O O O Si O O O Si Si O O O Si O Si Si Si Si O O Si O O O O O O O Si Si O O Si Si O Si O O O O O O O Hf O O O O O O Hf Hf Hf Hf Hf Hf Hf O O Hf Hf Hf Hf Hf Hf Hf Hf Hf Hf O O O O O Hf O O O Hf O O Hf O O O O O O O O O O O O O Hf O O Hf O O O O O Hf O O O O O O O V O O O O O O V O O O V O O V V O O V O O V O O O V", "tags": "0000011001100101111111111000100010000001101111100111010010010100111111102211121211121211122221211111122122122111212211122212221222112222111221121111111111111111111111111111", "positions_angstrom": [[9.438, 1.567, 7.341], [3.667, 6.087, 7.501], [10.252, 8.343, 5.721], [7.912, 2.169, 7.494], [0.241, 3.894, 8.622], [10.398, 9.266, 11.868], [2.671, 3.807, 12.211], [0.986, 3.529, 7.249], [6.335, 0.138, 7.256], [3.025, 6.625, 11.581], [6.308, 0.49, 11.376], [3.45, 8.221, 9.024], [4.907, 9.695, 5.364], [1.486, 2.121, 10.633], [9.073, 8.654, 8.22], [4.547, 10.339, 13.16], [9.674, 4.101, 16.658], [5.448, 1.811, 14.639], [0.567, 5.265, 10.825], [6.963, 9.398, 13.438], [1.478, 6.112, 13.841], [6.238, 7.188, 10.701], [4.719, 2.986, 15.571], [8.292, 4.433, 15.836], [9.967, 4.87, 9.687], [6.342, 1.71, 7.611], [2.511, 9.424, 8.434], [1.383, 8.343, 5.924], [9.497, 9.504, 13.173], [2.467, 2.821, 7.372], [5.47, 8.047, 7.304], [5.261, 2.635, 6.795], [7.681, 4.303, 13.172], [9.355, 0.16, 6.561], [1.267, 4.969, 6.575], [10.402, 2.577, 6.485], [9.43, 6.233, 8.961], [3.481, 10.419, 5.776], [10.253, 1.352, 8.735], [1.804, 10.291, 9.556], [5.341, 6.558, 9.517], [2.72, 5.62, 6.254], [1.316, 5.909, 15.463], [8.681, 4.284, 10.541], [5.899, 1.826, 9.148], [5.517, 8.383, 11.544], [2.69, 2.264, 11.706], [7.583, 8.795, 5.976], [6.082, 9.27, 6.44], [5.691, 1.856, 10.725], [5.831, 9.77, 12.346], [9.033, 7.712, 9.506], [2.229, 6.995, 5.49], [10.323, 0.197, 11.124], [9.071, 9.065, 6.632], [2.196, 9.582, 5.206], [8.099, 0.996, 14.638], [1.453, 8.596, 7.53], [3.56, 4.339, 5.588], [7.532, 7.863, 10.044], [3.37, 10.364, 7.416], [9.968, 8.152, 10.762], [4.518, 7.212, 8.313], [3.714, 2.834, 6.275], [4.685, 7.824, 16.434], [1.345, 8.799, 12.449], [8.313, 9.981, 14.133], [7.403, 4.417, 11.566], [5.75, 0.551, 20.551], [0.684, 0.889, 9.96], [4.109, 1.88, 11.062], [3.457, 1.497, 5.345], [0.272, 9.777, 22.768], [3.776, 2.003, 22.976], [2.042, 3.616, 21.185], [8.219, 9.519, 20.195], [5.493, 2.564, 16.967], [7.275, 0.531, 24.357], [9.054, 5.735, 20.843], [7.271, 9.777, 22.77], [0.5, 4.555, 15.824], [6.346, 8.618, 18.413], [0.666, 2.812, 19.258], [5.523, 6.938, 24.788], [7.302, 4.61, 20.653], [3.774, 0.53, 24.355], [9.232, 6.535, 19.002], [6.867, 8.206, 16.446], [6.864, 1.173, 16.211], [2.023, 8.368, 23.252], [9.024, 3.122, 23.272], [9.022, 4.496, 24.741], [2.024, 1.681, 24.792], [5.58, 2.152, 19.19], [5.523, 8.368, 23.252], [1.896, 7.6, 19.344], [0.114, 4.291, 20.698], [3.741, 9.551, 17.208], [10.276, 8.739, 16.917], [5.341, 7.044, 19.571], [3.852, 9.904, 20.586], [7.272, 5.788, 24.367], [3.772, 5.788, 24.366], [5.474, 8.556, 20.953], [9.022, 6.937, 24.787], [5.522, 9.742, 24.719], [0.355, 0.024, 15.768], [2.021, 4.496, 24.741], [5.524, 3.12, 23.273], [7.013, 3.439, 19.079], [9.636, 2.472, 16.687], [4.198, 0.438, 18.578], [0.273, 5.787, 24.365], [3.122, 10.367, 15.37], [3.771, 4.528, 22.787], [0.274, 0.531, 24.355], [1.892, 1.312, 17.618], [8.462, 9.191, 15.57], [3.413, 6.137, 19.66], [0.272, 4.529, 22.786], [5.523, 4.496, 24.741], [7.274, 4.53, 22.786], [2.236, 8.591, 21.015], [0.273, 2.006, 22.977], [9.026, 9.74, 24.72], [2.022, 6.937, 24.786], [5.866, 10.035, 16.19], [3.773, 7.252, 22.97], [0.272, 7.251, 22.969], [9.023, 8.367, 23.252], [2.345, 0.902, 20.422], [8.947, 3.271, 21.162], [2.025, 3.12, 23.272], [9.024, 1.68, 24.794], [7.273, 7.251, 22.969], [7.275, 2.006, 22.978], [7.207, 6.255, 19.276], [8.563, 7.536, 17.308], [3.828, 4.496, 20.732], [5.526, 1.68, 24.794], [2.024, 9.743, 24.721], [7.05, 0.743, 18.301], [3.228, 2.48, 15.259], [3.768, 9.776, 22.767], [2.821, 5.849, 16.148], [0.793, 5.926, 19.698], [2.306, 5.09, 11.046], [9.573, 4.796, 18.086], [2.428, 1.34, 13.033], [5.512, 5.694, 21.027], [1.895, 8.84, 17.522], [9.903, 0.103, 18.048], [5.421, 3.186, 21.065], [7.729, 5.442, 14.533], [4.974, 4.527, 15.197], [2.963, 4.673, 9.687], [3.646, 3.107, 19.116], [2.319, 7.412, 12.983], [3.823, 8.498, 19.022], [6.385, 3.21, 11.263], [3.656, 0.94, 14.24], [0.219, 1.094, 17.029], [6.705, 5.89, 11.54], [6.45, 6.538, 15.311], [6.83, 9.939, 19.575], [10.441, 8.15, 18.879], [0.512, 7.17, 15.998], [2.166, 2.065, 19.221], [5.052, 5.624, 17.679], [3.506, 7.854, 13.927], [8.858, 6.47, 14.161], [4.584, 6.036, 16.189]]}, "structure_after_r2SCAN": {"cell_angstrom": [10.5, 10.5, 30.0], "elements": "Si O O O O Si O Si O O O O O O O O Si O O O O Si Si O Si Si Si Si O O O O O O O O O Si O O O Si Si O O O Si O Si Si Si Si O O Si O O O O O O O Si Si O O Si Si O Si O O O O O O O Hf O O O O O O Hf Hf Hf Hf Hf Hf Hf O O Hf Hf Hf Hf Hf Hf Hf Hf Hf Hf O O O O O Hf O O O Hf O O Hf O O O O O O O O O O O O O Hf O O Hf O O O O O Hf O O O O O O O V O O O O O O V O O O V O O V V O O V O O V O O O V", "tags": "0000011001100101111111111000100010000001101111100111010010010100111111102211121211121211122221211111122122122111212211122212221222112222111221121111111111111111111111111111", "positions_angstrom": [[9.438, 1.567, 7.341], [3.667, 6.087, 7.501], [10.252, 8.343, 5.721], [7.912, 2.169, 7.494], [0.241, 3.894, 8.622], [10.525, 9.201, 11.835], [2.709, 3.697, 12.237], [0.986, 3.529, 7.249], [6.335, 0.138, 7.256], [3.148, 6.461, 11.523], [6.342, 0.328, 11.281], [3.45, 8.221, 9.024], [4.907, 9.695, 5.364], [1.524, 2.069, 10.662], [9.073, 8.654, 8.22], [4.659, 10.166, 13.143], [9.884, 3.816, 16.53], [5.565, 1.548, 14.612], [0.617, 5.24, 10.81], [7.142, 9.262, 13.317], [1.57, 6.033, 13.75], [6.275, 7.068, 10.69], [4.883, 2.72, 15.568], [8.482, 4.131, 15.729], [9.991, 4.874, 9.685], [6.342, 1.71, 7.611], [2.511, 9.424, 8.434], [1.383, 8.343, 5.924], [9.688, 9.339, 13.189], [2.467, 2.821, 7.372], [5.47, 8.047, 7.304], [5.261, 2.635, 6.795], [7.819, 4.18, 13.1], [9.355, 0.16, 6.561], [1.267, 4.969, 6.575], [10.402, 2.577, 6.485], [9.43, 6.233, 8.961], [3.481, 10.419, 5.776], [10.253, 1.352, 8.735], [1.798, 10.282, 9.547], [5.37, 6.526, 9.472], [2.72, 5.62, 6.254], [1.459, 5.686, 15.363], [8.726, 4.213, 10.492], [5.879, 1.793, 9.136], [5.555, 8.227, 11.566], [2.736, 2.145, 11.745], [7.583, 8.795, 5.976], [6.082, 9.27, 6.44], [5.729, 1.73, 10.718], [5.935, 9.627, 12.311], [9.058, 7.707, 9.506], [2.229, 6.995, 5.49], [10.352, 0.155, 11.137], [9.071, 9.065, 6.632], [2.196, 9.582, 5.206], [8.25, 0.78, 14.652], [1.453, 8.596, 7.53], [3.56, 4.339, 5.588], [7.576, 7.789, 10.095], [3.37, 10.364, 7.416], [10.044, 8.132, 10.712], [4.518, 7.212, 8.313], [3.714, 2.834, 6.275], [4.828, 7.539, 16.337], [1.503, 8.715, 12.316], [8.465, 9.78, 14.115], [7.458, 4.285, 11.524], [5.958, 0.162, 20.55], [0.684, 0.877, 9.968], [4.158, 1.788, 11.086], [3.457, 1.497, 5.345], [0.43, 9.338, 22.721], [3.935, 1.564, 22.93], [2.206, 3.164, 21.096], [8.377, 9.118, 20.137], [5.631, 2.261, 16.959], [7.433, 0.092, 24.31], [9.22, 5.348, 20.778], [7.429, 9.338, 22.723], [0.669, 4.298, 15.646], [6.451, 8.294, 18.366], [0.795, 2.409, 19.18], [5.681, 6.499, 24.741], [7.472, 4.232, 20.611], [3.933, 0.09, 24.309], [9.392, 6.192, 18.954], [7.024, 7.939, 16.429], [6.998, 0.886, 16.212], [2.181, 7.929, 23.206], [9.182, 2.682, 23.226], [9.18, 4.056, 24.695], [2.183, 1.242, 24.745], [5.745, 1.782, 19.187], [5.682, 7.929, 23.206], [2.058, 7.216, 19.287], [0.272, 3.895, 20.648], [3.892, 9.242, 17.198], [10.44, 8.471, 16.933], [5.5, 6.662, 19.532], [4.004, 9.49, 20.573], [7.431, 5.348, 24.32], [3.931, 5.349, 24.32], [5.625, 8.162, 20.91], [9.181, 6.498, 24.741], [5.68, 9.303, 24.673], [0.525, -0.253, 15.796], [2.179, 4.056, 24.694], [5.683, 2.681, 23.226], [7.166, 3.079, 19.026], [9.888, 2.194, 16.619], [4.396, 0.068, 18.594], [0.431, 5.348, 24.319], [3.26, 10.109, 15.351], [3.93, 4.089, 22.74], [0.432, 0.092, 24.309], [2.128, 0.924, 17.65], [8.587, 8.938, 15.522], [3.572, 5.749, 19.632], [0.43, 4.09, 22.739], [5.681, 4.057, 24.694], [7.432, 4.091, 22.74], [2.401, 8.185, 20.965], [0.432, 1.567, 22.93], [9.184, 9.301, 24.674], [2.18, 6.498, 24.739], [6.009, 9.754, 16.15], [3.932, 6.812, 22.924], [0.431, 6.812, 22.922], [9.182, 7.928, 23.206], [2.531, 0.52, 20.423], [9.109, 2.883, 21.093], [2.184, 2.681, 23.226], [9.183, 1.241, 24.748], [7.431, 6.812, 22.923], [7.434, 1.566, 22.931], [7.366, 5.893, 19.228], [8.711, 7.288, 17.296], [3.988, 4.113, 20.701], [5.684, 1.241, 24.748], [2.183, 9.304, 24.674], [7.224, 0.384, 18.26], [3.375, 2.232, 15.284], [3.927, 9.337, 22.721], [2.976, 5.583, 16.0], [0.95, 5.549, 19.651], [2.35, 4.957, 11.045], [9.776, 4.514, 17.954], [2.51, 1.168, 13.031], [5.674, 5.295, 20.973], [2.051, 8.518, 17.49], [10.087, -0.174, 18.076], [5.571, 2.78, 21.025], [7.908, 5.23, 14.512], [5.174, 4.242, 15.152], [2.996, 4.51, 9.684], [3.816, 2.742, 19.074], [2.434, 7.311, 12.9], [3.974, 8.116, 18.966], [6.484, 3.036, 11.277], [3.746, 0.721, 14.243], [0.429, 0.817, 17.068], [6.706, 5.725, 11.471], [6.615, 6.275, 15.277], [6.987, 9.584, 19.544], [10.614, 7.806, 18.861], [0.646, 6.893, 15.994], [2.338, 1.714, 19.255], [5.171, 5.347, 17.613], [3.623, 7.738, 13.839], [9.036, 6.273, 14.176], [4.745, 5.764, 16.111]]}, "run_times": ["melt and quench of 2 cells with the learned potential PET-MAD, 64 runs (172 atoms): 2,081 to 5,936 s each on 4 vCPUs (AMD EPYC, Intel Xeon).", "r²SCAN relaxation, 128 runs (172 atoms): 104 to 733 s each on 16 vCPUs (AMD EPYC, Intel Xeon).", "HSE06 single point, 4 runs (172 atoms): 557 to 805 s each on 16 vCPUs (AMD EPYC)."]}